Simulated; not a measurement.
{"formula": "SnS2", "space_group": "Ibam", "property": "effective masses", "method": {"name": "r²SCAN+rVV10 without spin–orbit coupling or phonons, as the bare bands' conductivity masses, averaged over each edge's carriers at 300 K", "program": "The DFT code and BoltzTraP2 26.3.1", "known_error": "In our tests against HSE06 with spin–orbit coupling, r²SCAN's mean masses were 8% off for the electrons of 12 semiconductors and 13% off for the holes of nine, which were mostly too light."}, "notes": ["A carrier's mass is the harmonic mean over directions.", "The distance to the next band is the least at one k-point, among the states within 0.1 eV of the edge.", "The remaining notes are on the crystal's structure and ground state.", "The gap in r²SCAN+rVV10 is typically 20 to 30% too narrow, by our tests."], "caution": "The crystal's structure or ground state is in some doubt; see the notes after the results.", "values": {"electron_mass_mₑ": 0.36, "electron_masses_by_direction_mₑ": {"along c": 0.26, "along b": 0.38, "along a": 0.52}, "electron_density_of_states_mass_mₑ": 0.36, "effective_density_of_conduction_states_at_300_K_per_cm3": 5.4e+18, "conduction_bottom_at": "Γ", "distance_to_the_next_conduction_band_eV": 0.66, "hole_mass_mₑ": 1.3, "hole_masses_by_direction_mₑ": {"along b": 0.98, "along a": 1.3, "along c": 1.7}, "hole_density_of_states_mass_mₑ": 1.4, "effective_density_of_valence_states_at_300_K_per_cm3": 4.1e+19, "valence_top_at": "Γ", "distance_to_the_next_valence_band_eV": 0.05}, "structure": {"cell": {"a": 6.323, "b": 8.541, "c": 6.447}, "sites": [["Sn", "4a", 0, 0, 0.25], ["S", "8j", 0.2159, 0.1381, 0]], "relaxed_in": "r²SCAN+rVV10", "starting_structure": "a calculated one from the Open Quantum Materials Database"}, "ground_state": {"method": "r²SCAN+rVV10", "program": "dft", "energy_above_hull_meV_per_atom": 157, "magnetic_order": "none"}, "notes_on_the_results": {"notes": ["The remaining notes are on the crystal's structure and ground state.", "The crystal's relaxation moved far from the starting structure.", "The crystal lies 157 meV per atom above another structure of this formula, a measured one (COD 7038079) in space group P-3m1."]}, "run_times": {"this_property": ["r²SCAN+rVV10 single point with band energies, 2 runs (6 atoms, 4×4×4 k-mesh): 12 s (bands at 58 k-points) and 15 s (bands at 138 k-points) on 4 vCPUs (Intel Xeon).", "r²SCAN+rVV10 single point with band energies, 4 runs (6 atoms, 4×4×4 k-mesh): from 6 s (bands at 320 k-points) to 10 s (bands at 255 k-points) on 16 vCPUs (Intel Xeon), summing to 33 s.", "BoltzTraP2, band interpolation and Boltzmann transport (6 atoms, 5 bands, 704 irreducible k-points): 24 s on 4 vCPUs (AMD EPYC).", "Together these used 12 vCPU-minutes."]}}